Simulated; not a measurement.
{"formula": "Y2S3", "space_group": "Pnma", "property": "Bader charges", "method": {"name": "r²SCAN, with Bader's analysis of the density", "program": "our DFT code", "known_error": "In our tests on over 100 crystals, our DFT code's and VASP's mean charges of an element differed by 0.01 e in the median, and by about 0.3 e at most, in perchlorates, where our DFT code's match a calculation with all the electrons."}, "notes": ["Sites are numbered by element in the order of the structure's list, and are given only where an element's atoms differ by 0.05 e or more.", "A Bader charge is not an oxidation state: in a salt it's usually smaller, and in an alloy it also counts how the atoms share the space.", "Our own script averages the atoms' charges, and gives any maximum of the density on a bond between two like atoms of a non-metal or metalloid to those atoms.", "The remaining notes are on the crystal's structure and ground state.", "A real form can lie above another if it is made at high pressure or temperature. DFT can also misrank two forms, as r²SCAN puts rutile above anatase, and hcp Co above bcc."], "caution": "The crystal's structure or ground state is in some doubt; see the notes after the results.", "values": {"mean_charges_e": {"Y": 2.02, "S": -1.35}, "charges_of_unlike_sites_e": {"S1": -1.36, "S2": -1.32, "S3": -1.37}, "mean_basin_volumes_Å3": {"Y": 14.3, "S": 26.5}}, "structure": {"cell": {"a": 10.638, "b": 3.872, "c": 10.512}, "sites": [["Y", "4c", 0.0099, 0.25, 0.1869], ["Y", "4c", 0.1916, 0.25, 0.5046], ["S", "4c", 0.1188, 0.25, 0.9445], ["S", "4c", 0.273, 0.25, 0.1949], ["S", "4c", 0.4535, 0.25, 0.8729]], "relaxed_in": "r²SCAN", "starting_structure": "a calculated one from the Materials Project"}, "ground_state": {"method": "r²SCAN", "program": "our DFT code", "energy_above_hull_meV_per_atom": 17, "magnetic_order": "none"}, "notes_on_the_results": {"notes": ["The remaining notes are on the crystal's structure and ground state.", "The crystal lies 17 meV per atom above another structure of this formula, one built by analogy with a form of Tm₂S₃, in space group Ia-3.", "Another structure of this formula, a measured one (COD 4030479) in space group P2_1/m, lies 7 meV per atom below the crystal.", "At its size, the gap in r²SCAN is typically 20 to 40% too narrow, by our tests, and can be under half the real one."]}, "run_times": {"this_property": ["Our DFT code, r²SCAN single point with Bader charges (20 atoms, 90 k-points): 16 s on 4 vCPUs (AMD EPYC)."]}}